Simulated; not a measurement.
{"formula": "Ga2Se3", "space_group": "Cc", "property": "the gap and the moments in a hybrid functional", "method": {"name": "a hybrid functional, starting from the crystal as relaxed in r²SCAN", "program": "dft", "settings": {"hybrid": "r2SCAN0"}, "run_in": "r²SCAN0", "as_run": ["The DFT code calculated the crystal as relaxed in r²SCAN, with no atom moved, in r²SCAN0, which has 25% exact exchange at every range, with the rest of exchange and correlation from r²SCAN."], "in_general": "Bands and any moments are made self-consistent in the hybrid from the ground state's magnetic order, with atoms held and without spin–orbit coupling. The less a crystal screens, the more exact exchange it needs. In our tests against 125 nonmagnetic solids' measured gaps, HSE06 was mostly nearer where PBE0 gave under 5 eV, which averaged 0.5 too wide. PBE0 was nearer above. Beyond 6.5 eV both fell short. The DFT code gives the levels and the moments, and our own scripts find the band edges among them."}, "notes": ["The DFT code calculated the crystal as relaxed in r²SCAN, with no atom moved, in r²SCAN0, which has 25% exact exchange at every range, with the rest of exchange and correlation from r²SCAN."], "structure": {"cell": {"a": 6.727, "b": 11.829, "c": 6.696, "beta": 108.6}, "sites": [["Ga", "4a", 0, 0.085, 0], ["Ga", "4a", 0.032, 0.2514, 0.5036], ["Se", "4a", 0.1342, 0.4146, 0.3631], ["Se", "4a", 0.145, 0.2565, 0.8898], ["Se", "4a", 0.1617, 0.0782, 0.3849]], "relaxed_in": "r²SCAN", "starting_structure": "a measured one from the Crystallography Open Database"}, "values": {"band_gap_by_r²SCAN0_in_eV": 3.03}, "notes_on_the_results": {"notes": ["Band gap (r²SCAN0): 3.03 eV, direct, at Γ. r²SCAN's own gap is 1.62 eV, and direct."]}, "run_times": {"this_calculation": ["r²SCAN0 single point with band energies (10 atoms, 36 k-points, bands at 3 k-points): 30 s on 16 vCPUs (AMD EPYC)."]}}